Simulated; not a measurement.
{"formula": "Cs2CdZn2O4", "space_group": "C2/m", "property": "relaxed structure and formation energy", "method": {"name": "r²SCAN", "program": "dft", "known_error": "On oxides and halides in our tests, it missed measured formation enthalpies by 0.07 eV per atom and volumes by 1% on average. Its competing phases and elements may have used any of our builds. Put on one zero, their energies agreed within 0.13 meV per atom in nine of ten, but about one magnetic run in fifty ended in another state."}, "notes": ["A learned potential took the relaxation's first steps, and DFT finished it. No distortion of lower symmetry was looked for, except any that an order of spins or orbitals brings, so the crystal may be unstable against one.", "The hull is built from a list of measured and predicted phases of these elements, in the same method. Most of those were relaxed by a learned potential and then loosely by DFT, which in a few left the potential's cell as it was.", "A label such as O1 counts that element's sites, in the structure's order.", "The formation energy is relative to bcc Cs, hcp Cd, hcp Zn and O₂ molecules.", "Our list of phases has no other structure of this formula, so none was compared.", "The gap of an oxide of Zn, Cd, In or tetravalent Sn in r²SCAN is often half the real one."], "structure": {"cell": {"a": 14.138, "b": 3.475, "c": 6.662, "beta": 106.36}, "sites": [["Cs", "4i", 0.1293, 0, 0.5308], ["Cd", "2a", 0, 0, 0], ["Zn", "4i", 0.3271, 0, 1.0034], ["O", "4i", 0.2121, 0, 0.1441], ["O", "4i", 0.461, 0, 0.1875]], "relaxed_in": "r²SCAN", "before_relaxation": {"source": "a calculated one from the Alexandria database", "space_group": "C2/m", "cell": {"a": 14.676, "b": 3.505, "c": 6.717, "beta": 105.54}, "sites": [["Cs", "4i", 0.1289, 0, 0.536], ["Cd", "2a", 0, 0, 0], ["Zn", "4i", 0.3249, 0, 0.9955], ["O", "4i", 0.2163, 0, 0.1538], ["O", "4i", 0.4554, 0, 0.1794]]}}, "values": {"formation_energy_eV_per_atom": -1.423, "energy_above_hull_meV_per_atom": 19, "cohesive_energy_eV_per_atom": 3.28, "band_gap_eV": 1.93, "gap_is_direct": false, "least_direct_gap_eV": 1.99, "density_g_per_cm3": 6.06, "volume_Å3_per_atom": 17.45, "magnetic_order": "none", "dimensions_of_bonding": 3, "is_polar": false, "nearest_neighbours_Å": {"Zn–O": 1.94, "Cd–O": 2.3, "Cs–O": 3.09}, "neighbours": {"Cs": "7 O at 3.09 to 3.29 Å [1 more O at 3.92 Å]", "Cd": "6 O (4 at 2.30 and 2 at 2.88 Å)", "Zn": "4 O (1 at 1.94, 2 at 2.00 and 1 at 2.09 Å) [ZnO₄, with angles of 94, 113, 117 and 121°]", "O1": "3 Zn (2 at 2.00 and 1 at 2.09 Å), 1 Cd at 2.88 Å and 3 Cs (1 at 3.12 and 2 at 3.16 Å)", "O2": "1 Zn at 1.94 Å, 2 Cd at 2.30 Å and 4 Cs (2 at 3.09 and 2 at 3.29 Å)"}, "shortest_distances_of_other_pairs_Å": {"Zn–Zn": 2.78, "Cd–Zn": 3.0, "Cs–Zn": 3.46, "Cs–Cs": 3.48, "Cd–Cd": 3.48, "Cs–Cd": 3.49}, "lowest_mixture_of_other_formulas": [{"formula": "Cs2Zn3O4", "space_group": "Ibam", "share_of_atoms": 0.5, "formation_energy_eV_per_atom": -1.529, "structure_is_from": "OQMD"}, {"formula": "Cs2ZnO2", "space_group": "P2_1/c", "share_of_atoms": 0.278, "formation_energy_eV_per_atom": -1.434, "structure_is_from": "the Materials Project"}, {"formula": "CdO", "space_group": "Fm-3m", "share_of_atoms": 0.222, "formation_energy_eV_per_atom": -1.257, "structure_is_from": "the Materials Project"}], "energy_above_that_mixture_meV_per_atom": 19}, "notes_on_the_results": {"notes": ["Through its 6 O, Cd shares edges with 2 Cd and 4 Zn, and corners with 2 Zn. Through its 4 O, Zn shares edges with 2 Cd and 2 Zn, and corners with 1 Cd and 2 Zn (Zn–O–Zn 121°). That count leaves out Cs.", "No moments survive from a start with parallel spins.", "The band gap is indirect, from the zone-boundary point k = (1, 0, −0.5) to Γ. The least direct gap lies at Γ. Here k is in the reciprocal axes of the conventional cell."]}, "run_times": {"relaxation_and_ground_state": ["The learned potential PET-MAD, first guess at the structure, which DFT may not use (9 atoms): 15 s on 4 vCPUs (AMD EPYC).", "r²SCAN single point, 2 runs (9 atoms): 15 s (60 k-points, spin-polarised) and 40 s (288 k-points) on 4 vCPUs (Intel Xeon).", "r²SCAN relaxation (9 atoms, 60 k-points, 5 steps): 13 s on 4 vCPUs (Intel Xeon).", "r²SCAN single point with band energies, 2 runs (9 atoms, 64 k-points): 13 s (bands at 21 k-points) and 23 s (bands at 147 k-points) on 4 vCPUs (Intel Xeon).", "Together these used 7.9 vCPU-minutes."]}}